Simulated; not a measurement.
{"formula": "Y4Te3Se2S2", "space_group": "C2/m", "property": "band gap under pressure", "method": {"name": "r²SCAN+rVV10, from cells of slightly less and more volume with the shape and atoms relaxed, at 0 K", "program": "dft", "known_error": "In our tests of r²SCAN on nine mostly stiff crystals without moments, the gap's dE/d ln V was on average 1.0 eV from the measured one and its dE/dP 7 meV per GPa, though a soft crystal's error per GPa can be many times that."}, "notes": ["The slopes leave out spin–orbit coupling, which can change them.", "The remaining notes are on the crystal's structure and ground state.", "The gap in r²SCAN+rVV10 is typically 20 to 30% too narrow, by our tests."], "caution": "Some of these results are doubtful; see the notes after them.", "structure": {"cell": {"a": 6.864, "b": 13.905, "c": 6.795, "beta": 104.4}, "sites": [["Y", "8j", 0.2355, 0.3406, 0.7526], ["Te", "2a", 0, 0, 0], ["Te", "4i", 0.3761, 0, 0.6346], ["Se", "4h", 0, 0.2037, 0.5], ["S", "4g", 0, 0.2817, 0]], "relaxed_in": "r²SCAN+rVV10", "starting_structure": "a calculated one, made by putting other elements into a structure from the Materials Project or the Crystallography Open Database and relaxing it with the learned potential PET-OMat"}, "values": {"gap_slope_with_pressure_meV_per_GPa": null, "gap_slope_with_log_volume_eV": null, "least_direct_gap_slope_with_log_volume_eV": 1.65, "hydrostatic_bulk_modulus_GPa": 52.9}, "ground_state": {"method": "r²SCAN+rVV10", "program": "dft", "energy_above_hull_meV_per_atom": 13, "band_gap_eV": 1.62, "band_gap_with_spin_orbit_eV": 1.55, "magnetic_order": "none"}, "notes_on_the_results": {"notes": ["With 2% less and more volume (steps of 0.02 in ln V), and the shape and atoms relaxed, the pressure changes by +1.10 and −1.01 GPa, which is a bulk modulus of 52.9 GPa. Each 1% of volume changes a by 0.26%, b by 0.35% and c by 0.37%, and the angles too.", "The r²SCAN+rVV10 gap changes by −45 meV when squeezed and by +35 meV when stretched. Those make no single slope. The squeezed side alone gives a dE/d ln V of 2.25 eV and the stretched side 1.73, and neither counts as a result.", "The least direct gap changes by −36 meV when squeezed and by +30 meV when stretched, so its dE/d ln V is 1.65 eV and its dE/dP is −31.2 meV per GPa."]}, "run_times": {"this_property": ["r²SCAN+rVV10 relaxation in a fixed cell, 7 runs (11 atoms, 135 k-points): from 9 s (3 steps) to 25 s (4 steps) on 16 vCPUs (AMD EPYC), summing to 2.0 min.", "r²SCAN+rVV10 single point with band energies, 3 runs (11 atoms, 36 k-points): from 8 s (bands at 48 k-points) to 8 s (bands at 43 k-points) on 16 vCPUs (AMD EPYC), summing to 24 s.", "Together these used 39 vCPU-minutes."]}}